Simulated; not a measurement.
{"formula": "HgSnBi2", "space_group": "R-3m", "property": "orbital make-up of the electronic states", "method": {"name": "r²SCAN+rVV10, with Löwdin's projections of the states", "program": "our DFT code", "known_error": "In our tests on 61 crystals, our DFT code and VASP agreed within 0.05 eV on a centre and 1 point on a share nine times in ten, but another choice of orbitals often changes a share by 10 to 60% of itself, and typically moves a centre by 0.1 eV, or by 0.3 for an early metal's d and 0.7 for a metal's p."}, "notes": ["Our DFT code projects the states on free atoms' orbitals, made orthogonal by Löwdin's method, and our own script averages over energy, so counts and shares are approximate.", "A shell's centre is the mean energy of the middle 80% of its filled states, over all its element's atoms, and its marks are the means around their 10% and 90% points. Its count includes its share of the bonds, so a formally empty shell has one too.", "Energies are from the Fermi level, and states are counted down to −17 eV. A shell may have gaps between its marks, so its centre is a mean and needn't be a level. Weight in a distant band can pull a mark far out, and the centre too.", "Densities of states are of both spins, and are converged to about 5%, except beside narrow peaks and in dips. Those at the Fermi level are averaged over about 0.1 eV, so beside a steep edge they take in its tail.", "The rest of the states lies in shells that aren't named, such as most elements' outer s, or in no orbital, as between the atoms. Most metals' empty p shells aren't projected on, so their neighbours' counts and shares take in part of that weight.", "These states are calculated without spin–orbit coupling, which would split Bi 6p, Hg 5d and Sn 5p."], "values": {"filled_shells": {"Hg 5d": {"electrons_per_atom": 9.9, "centre_eV": -7.4, "lower_mark_eV": -7.7, "upper_mark_eV": -7.1}, "Sn 5s": {"electrons_per_atom": 1.6, "centre_eV": -6.92, "lower_mark_eV": -10.3, "upper_mark_eV": -2.9}, "Sn 5p": {"electrons_per_atom": 2.5, "centre_eV": null, "lower_mark_eV": null, "upper_mark_eV": -0.7}, "Bi 6s": {"electrons_per_atom": 1.9, "centre_eV": -10.93, "lower_mark_eV": -12.1, "upper_mark_eV": -5.4}, "Bi 6p": {"electrons_per_atom": 3.4, "centre_eV": -2.7, "lower_mark_eV": -6.8, "upper_mark_eV": -0.5}}, "states_at_the_fermi_level_per_eV_per_atom": 0.55, "mean_states_per_eV_per_atom_in_ranges_from_the_fermi_level": {"−1.5 to 0 eV": 0.55, "−0.3 to 0 eV": 0.52, "0 to 0.3 eV": 0.52, "0 to 1.5 eV": 0.45}, "shares_at_the_fermi_level_percent": {"Bi 6p": 69, "Sn 5p": 13, "Sn 5s": 5, "Bi 6s": 2, "Hg 5d": 1, "the rest": 10}, "states_at_the_fermi_level_per_eV_per_atom_of_its_element": {"Hg 5d": 0.032, "Sn 5s": 0.1, "Sn 5p": 0.28, "Bi 6s": 0.021, "Bi 6p": 0.76}}, "structure": {"cell": {"a": 4.378, "c": 21.464}, "sites": [["Hg", "3a", 0, 0, 0], ["Sn", "3b", 0, 0, 0.5], ["Bi", "6c", 0, 0, 0.2509]], "relaxed_in": "r²SCAN+rVV10", "starting_structure": "a calculated one from the Alexandria database"}, "ground_state": {"method": "r²SCAN+rVV10", "program": "our DFT code", "energy_above_hull_meV_per_atom": 100, "magnetic_order": "none"}, "notes_on_the_results": {"notes": ["Part of Sn 5p lies far down, among the s bands, which pull its lower mark down to −10.5 eV, and can pull its centre too, which comes out at −3.09 eV, so neither is given as a value.", "Within 1.5 eV of the Fermi level the density of states, per eV and atom and averaged over about 0.1 eV, is highest (0.60) at −0.45 eV. Within 1.5 eV of the Fermi level it is lowest (0.33) at +0.95 eV."]}, "run_times": {"this_property": ["Our DFT code, r²SCAN+rVV10 single point with density of states (4 atoms, 10×10×10 k-mesh, 18×18×18 k-mesh for the density of states): 17 s on 16 vCPUs (AMD EPYC)."]}}